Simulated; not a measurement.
{"material": "Ta on InAlP₂(110)", "family": "semiconductors under one contact", "design": {"semiconductor": "InAlP2", "face": "(110)", "contact": "Ta"}, "name": "Ta on InAlP₂(110)", "semiconductor": "InAlP2", "semiconductor_face": "(110)", "contact": "Ta", "contact_structure": "bcc", "contact_space_group": "Im-3m", "spin": "none, so any magnetic order is left out", "terminating_element": null, "segregated_element": null, "method": "Periodic cells of alternating semiconductor and contact, each with two interfaces and its own orientation of the contact, which takes the strain. The learned potential PET-MAD chose each cell's endings and arrangement. Our DFT code then relaxed all but the semiconductor's middle in r²SCAN (PAW, 480 eV). A barrier joins r²SCAN's Fermi level to the bulk's HSE06 band edges through the electrostatic potential in that middle, with spin–orbit coupling in the valence edge. It and the interface energy are means of the cell's two interfaces. The interface energy is against the bulk semiconductor and the strained contact, whose strain energy is the learned potential's, at the chemical potentials given, which are in the middle of any range that is left free, and against the pure element for any added atoms. That with no reservoir has each cell at the potentials that favour it least, of those that the two crystals allow with the difference between the two mixed elements held as given. A relaxation has settled once its forces are under 0.12 eV/Å and the next step promises under 0.03 eV, or once they are under 0.35 eV/Å and two steps have gained under 0.03 eV.", "check_against_measurements": {"summary": "The calculated electron barriers were compared with 84 published values, for cleanly laid metals and a few silicides on 16 semiconductors, and their difference between two semiconductors under one contact was 0.42 eV off (root mean square), or 0.38 eV without two partly finished cases. Diamond, SiC, GaN and ZnO were then set aside, as their barriers had been 0.6 to 1.2 eV off in separate checks of changing the contact, and on the other eleven it was 0.30 eV off, against 0.58 eV for predicting none, with barriers that were 0.16 eV too low on average, and nearly 0.4 eV on ZnS, ZnTe and CdTe. The difference between two contacts on one III–V crystal was worse than predicting none, and so was that between two nitrides or other such compounds on Si or Ge. On Ge, counting a later comparison, six of the seven contacts that were calculated under 0.35 eV measure 0.49 to 0.60. The ordered alloys, InAs, GaSb, AlSb, AlP, BP, BAs, BeTe, CdSe, the polar faces of CdS, compound contacts on any of these but Si and Ge, hole barriers, interface energies and the effect of changing the face are unchecked.", "properties": {"electron barrier": {"bar": "missed, with an error in a change of 0.42 eV, against a bar of 0.40 and 1.50 for predicting no change, once two partly finished cases are counted", "least_change_taken_as_resolved": "0.45 eV"}}, "failed": {"a barrier's change between two contacts on one III–V crystal": "an error in a change of 0.22 eV, against a bar of 0.40 and 0.17 for predicting no change", "a barrier's change between two nitrides or other such compounds on Si or Ge": "an error in a change of 0.36 eV, against a bar of 0.40 and 0.26 for predicting no change"}}, "notes": ["every interface is clean and at 0 K; the search lets the outer 3 to 4 Å of each crystal mix, which for a reactive metal can take up most or all of the contact, as that may be only 11 Å thick", "the search is short and can miss the lowest arrangement, and the barriers have no image lowering or band bending", "the k-mesh is shifted to leave out the zone's centre, so states at a band's very edge aren't sampled; a negative barrier means that the Fermi level lies in the band, and its size is rough", "VASP supplied the band edges' small steps from the k-mesh to the true extrema, and the spin–orbit shift", "the two mixed elements' chemical potentials differ as the energies of formation of InP and AlP do, or as nearly as the contact allows", "InAlP₂ is an ordered crystal, which stands for the alloy with equal parts"], "caution": "Some of these results are doubtful; see the notes after them.", "electron_barrier_eV": 1.09, "hole_barrier_eV": 1.14, "hse06_band_gap_eV": 2.23, "interface_energy_J_per_m2": -0.26, "interface_energy_with_no_reservoir_J_per_m2": -0.05, "values_are": "means over the cells", "cells_without_a_result": 0, "barrier_standard_error_eV": 0.25, "barrier_standard_error_is": "from the difference between a cell's two interfaces", "chemical_potentials_against_the_elements_eV": {"In": -0.36, "Al": -1.1, "P": -0.36, "Ta": 0.0}, "cells": [{"contact_face": "(100)", "contact_strains_percent": [5.4, -0.8], "area_angstrom2": 68.5, "formula": "Al19In19P43Ta49", "electron_barrier_eV": 1.09, "hole_barrier_eV": 1.14, "interface_energy_J_per_m2": -0.26, "rough_electron_barriers_at_the_semiconductors_upper_and_lower_faces_from_the_field_in_its_middle_eV": [1.34, 0.84], "depth_of_the_deepest_atom_whose_bonding_differs_from_the_bulks_angstrom": 3.8, "k_mesh": [4, 4, 1], "largest_force_eV_per_angstrom": 0.05, "relaxation_settled": true, "thickest_mixed_layer_angstrom": 1.9, "contact_atoms": 49, "contact_atoms_over_3.6_angstrom_from_the_semiconductors": 24, "structure_from_the_learned_potential": {"lattice_angstrom": [[4.012, 5.692, 0.0], [-8.024, 5.692, 0.0], [-1.087, 0.473, 38.977]], "species": ["Ta", "Ta", "Ta", "Ta", "Ta", "Ta", "Ta", "Ta", "Ta", "Ta", "Ta", "Ta", "Ta", "Ta", "Ta", "Ta", "Ta", "Ta", "P", "P", "P", "P", "P", "Al", "Ta", "In", "In", "P", "In", "P", "P", "Al", "P", "Al", "Al", "P", "In", "In", "In", "P", "P", "P", "Al", "P", "Al", "P", "Al", "P", "In", "In", "In", "P", "P", "P", "Al", "P", "Al", "P", "Al", "P", "In", "In", "In", "P", "P", "P", "Al", "P", "Al", "P", "Al", "P", "In", "In", "In", "P", "P", "P", "Al", "P", "Al", "P", "Al", "P", "P", "P", "In", "P", "In", "In", "Al", "Al", "P", "Al", "In", "P", "P", "P", "P", "P", "Ta", "Ta", "Ta", "Ta", "Ta", "Ta", "Ta", "Ta", "Ta", "Ta", "Ta", "Ta", "Ta", "Ta", "Ta", "Ta", "Ta", "Ta", "Ta", "Ta", "Ta", "Ta", "Ta", "Ta", "Ta", "Ta", "Ta", "Ta", "Ta", "Ta"], "cartesian_positions_angstrom": [[-1.05, 9.164, -18.24], [-3.778, 11.07, -18.239], [-3.065, 6.305, -18.239], [-5.766, 8.245, -18.227], [-0.373, 4.437, -18.21], [1.605, 7.246, -18.203], [-3.419, 8.718, -16.761], [-5.451, 5.839, -16.719], [-0.079, 2.051, -16.689], [-2.694, 3.957, -16.656], [-0.721, 6.765, -16.646], [1.948, 4.909, -16.512], [-3.063, 6.334, -15.004], [-5.751, 8.171, -14.967], [-1.093, 9.156, -14.974], [1.614, 7.329, -14.897], [-3.678, 11.058, -14.843], [-0.418, 4.434, -14.815], [-3.405, 8.633, -14.199], [-0.047, 2.036, -14.124], [-5.351, 5.846, -14.109], [-2.83, 3.997, -14.02], [-0.731, 6.838, -13.962], [1.964, 4.989, -13.545], [-1.996, 5.549, -12.293], [-1.948, 2.338, -12.082], [-5.571, 8.285, -12.079], [-4.049, 10.488, -12.079], [-1.414, 9.603, -12.006], [0.046, 4.285, -11.989], [-2.009, 7.089, -10.304], [-3.984, 5.554, -10.1], [-5.907, 6.987, -9.965], [-0.038, 5.702, -9.995], [-3.98, 11.506, -9.992], [1.965, 6.938, -9.845], [-2.006, 8.512, -8.063], [-5.994, 8.581, -8.007], [-2.034, 2.887, -7.957], [-3.975, 10.103, -8.05], [-0.023, 4.392, -8.016], [-4.022, 4.399, -8.022], [-4.012, 5.692, -6.018], [-2.006, 6.986, -6.018], [-8.024, 5.692, -6.018], [-6.018, 6.986, -6.018], [0.0, 5.692, -6.018], [2.006, 6.986, -6.018], [-2.006, 8.538, -4.012], [2.006, 2.846, -4.012], [-2.006, 2.846, -4.012], [-4.012, 4.398, -4.012], [-4.012, 10.09, -4.012], [0.0, 4.398, -4.012], [-4.012, 5.692, -2.006], [-2.006, 6.986, -2.006], [-8.024, 5.692, -2.006], [-6.018, 6.986, -2.006], [0.0, 5.692, -2.006], [2.006, 6.986, -2.006], [-2.006, 8.538, 0.0], [2.006, 2.846, 0.0], [-2.006, 2.846, 0.0], [-4.012, 4.398, 0.0], [-4.012, 10.09, 0.0], [0.0, 4.398, 0.0], [-4.012, 5.692, 2.006], [-2.006, 6.986, 2.006], [-8.024, 5.692, 2.006], [-6.018, 6.986, 2.006], [0.0, 5.692, 2.006], [2.006, 6.986, 2.006], [-2.006, 8.538, 4.012], [2.006, 2.846, 4.012], [-2.006, 2.846, 4.012], [-4.012, 4.398, 4.012], [-4.012, 10.09, 4.012], [0.0, 4.398, 4.012], [-4.012, 5.692, 6.018], [-2.006, 6.986, 6.018], [-8.024, 5.692, 6.018], [-6.018, 6.986, 6.018], [0.0, 5.692, 6.018], [2.006, 6.986, 6.018], [0.083, 4.09, 7.911], [-3.979, 4.462, 7.981], [-2.0, 8.68, 7.918], [-4.073, 10.144, 8.056], [-2.083, 2.713, 8.19], [-5.894, 8.213, 8.31], [-4.144, 6.3, 9.446], [-0.245, 5.354, 9.825], [-1.878, 7.051, 9.82], [-7.251, 5.448, 10.017], [0.821, 7.683, 10.771], [-2.146, 9.66, 11.647], [1.189, 2.998, 11.709], [3.104, 5.899, 11.695], [-4.237, 6.773, 11.766], [-1.546, 4.781, 11.756], [-1.854, 7.264, 12.464], [-4.51, 9.172, 12.587], [0.81, 5.306, 12.594], [-3.857, 4.429, 12.625], [-6.548, 6.331, 12.637], [-1.068, 2.533, 12.751], [0.5, 7.733, 14.2], [-2.172, 9.628, 14.301], [3.188, 5.829, 14.341], [-4.152, 6.781, 14.346], [-1.498, 4.919, 14.348], [1.194, 3.004, 14.365], [-3.837, 4.394, 15.871], [-1.804, 7.275, 15.88], [-4.492, 9.158, 15.894], [0.84, 5.395, 15.886], [-1.181, 2.52, 15.897], [-6.501, 6.308, 15.911], [-4.153, 6.782, 17.51], [-1.49, 4.901, 17.507], [1.179, 3.005, 17.528], [-2.148, 9.632, 17.509], [0.511, 7.739, 17.517], [3.183, 5.846, 17.513], [-6.502, 6.318, 19.112], [-3.819, 4.416, 19.125], [-1.163, 2.53, 19.133], [-4.496, 9.164, 19.124], [-1.813, 7.263, 19.134], [0.844, 5.378, 19.129]]}, "structure_relaxed_in_r2scan": {"lattice_angstrom": [[4.012, 5.692, 0.0], [-8.024, 5.692, 0.0], [-1.108, 0.456, 38.917]], "species": ["Ta", "Ta", "Ta", "Ta", "Ta", "Ta", "Ta", "Ta", "Ta", "Ta", "Ta", "Ta", "Ta", "Ta", "Ta", "Ta", "Ta", "Ta", "P", "P", "P", "P", "P", "Al", "Ta", "In", "In", "P", "In", "P", "P", "Al", "P", "Al", "Al", "P", "In", "In", "In", "P", "P", "P", "Al", "P", "Al", "P", "Al", "P", "In", "In", "In", "P", "P", "P", "Al", "P", "Al", "P", "Al", "P", "In", "In", "In", "P", "P", "P", "Al", "P", "Al", "P", "Al", "P", "In", "In", "In", "P", "P", "P", "Al", "P", "Al", "P", "Al", "P", "P", "P", "In", "P", "In", "In", "Al", "Al", "P", "Al", "In", "P", "P", "P", "P", "P", "Ta", "Ta", "Ta", "Ta", "Ta", "Ta", "Ta", "Ta", "Ta", "Ta", "Ta", "Ta", "Ta", "Ta", "Ta", "Ta", "Ta", "Ta", "Ta", "Ta", "Ta", "Ta", "Ta", "Ta", "Ta", "Ta", "Ta", "Ta", "Ta", "Ta"], "cartesian_positions_angstrom": [[-1.042, 9.135, -18.264], [-3.778, 11.067, -18.221], [-3.046, 6.296, -18.247], [-5.774, 8.229, -18.217], [-0.375, 4.433, -18.222], [1.605, 7.236, -18.212], [-3.402, 8.718, -16.782], [-5.437, 5.812, -16.743], [-0.094, 2.055, -16.711], [-2.702, 3.95, -16.67], [-0.717, 6.756, -16.65], [1.955, 4.897, -16.493], [-3.053, 6.334, -15.013], [-5.743, 8.157, -15.013], [-1.094, 9.154, -14.991], [1.609, 7.319, -14.911], [-3.703, 11.051, -14.903], [-0.431, 4.44, -14.835], [-3.416, 8.656, -14.204], [-0.038, 2.036, -14.134], [-5.372, 5.833, -14.106], [-2.825, 3.985, -14.039], [-0.725, 6.834, -13.961], [1.955, 4.971, -13.519], [-2.026, 5.554, -12.317], [-1.98, 2.206, -12.115], [-5.615, 8.25, -12.11], [-4.053, 10.433, -12.074], [-1.365, 9.544, -12.018], [0.006, 4.294, -12.026], [-1.999, 7.08, -10.304], [-3.98, 5.577, -10.072], [-5.928, 6.97, -9.976], [-0.023, 5.675, -10.025], [-4.0, 11.473, -9.995], [1.968, 6.942, -9.826], [-2.012, 8.501, -8.067], [-5.988, 8.57, -8.017], [-2.028, 2.906, -7.952], [-3.976, 10.098, -8.035], [-0.008, 4.399, -8.022], [-4.032, 4.398, -8.005], [-4.012, 5.692, -6.018], [-2.006, 6.986, -6.018], [-8.024, 5.692, -6.018], [-6.018, 6.986, -6.018], [0.0, 5.692, -6.018], [2.006, 6.986, -6.018], [-2.006, 8.538, -4.012], [2.006, 2.846, -4.012], [-2.006, 2.846, -4.012], [-4.012, 4.398, -4.012], [-4.012, 10.09, -4.012], [0.0, 4.398, -4.012], [-4.012, 5.692, -2.006], [-2.006, 6.986, -2.006], [-8.024, 5.692, -2.006], [-6.018, 6.986, -2.006], [0.0, 5.692, -2.006], [2.006, 6.986, -2.006], [-2.006, 8.538, 0.0], [2.006, 2.846, 0.0], [-2.006, 2.846, 0.0], [-4.012, 4.398, 0.0], [-4.012, 10.09, 0.0], [0.0, 4.398, 0.0], [-4.012, 5.692, 2.006], [-2.006, 6.986, 2.006], [-8.024, 5.692, 2.006], [-6.018, 6.986, 2.006], [0.0, 5.692, 2.006], [2.006, 6.986, 2.006], [-2.006, 8.538, 4.012], [2.006, 2.846, 4.012], [-2.006, 2.846, 4.012], [-4.012, 4.398, 4.012], [-4.012, 10.09, 4.012], [0.0, 4.398, 4.012], [-4.012, 5.692, 6.018], [-2.006, 6.986, 6.018], [-8.024, 5.692, 6.018], [-6.018, 6.986, 6.018], [0.0, 5.692, 6.018], [2.006, 6.986, 6.018], [0.095, 4.104, 7.932], [-3.952, 4.469, 7.987], [-1.972, 8.704, 7.894], [-4.049, 10.158, 8.069], [-2.064, 2.702, 8.228], [-5.874, 8.226, 8.32], [-4.117, 6.322, 9.431], [-0.257, 5.37, 9.829], [-1.873, 7.062, 9.781], [-7.229, 5.489, 10.026], [0.803, 7.692, 10.824], [-2.157, 9.647, 11.65], [1.193, 2.965, 11.675], [3.107, 5.878, 11.706], [-4.269, 6.785, 11.746], [-1.569, 4.81, 11.785], [-1.88, 7.268, 12.48], [-4.512, 9.172, 12.604], [0.814, 5.284, 12.597], [-3.881, 4.443, 12.651], [-6.56, 6.32, 12.671], [-1.064, 2.528, 12.736], [0.49, 7.717, 14.13], [-2.179, 9.61, 14.301], [3.172, 5.836, 14.338], [-4.161, 6.792, 14.348], [-1.505, 4.904, 14.362], [1.192, 2.999, 14.359], [-3.841, 4.376, 15.853], [-1.815, 7.275, 15.842], [-4.488, 9.154, 15.887], [0.839, 5.383, 15.844], [-1.192, 2.515, 15.887], [-6.515, 6.3, 15.908], [-4.174, 6.765, 17.477], [-1.484, 4.902, 17.458], [1.179, 2.977, 17.53], [-2.147, 9.63, 17.451], [0.5, 7.706, 17.472], [3.176, 5.826, 17.472], [-6.519, 6.281, 19.067], [-3.831, 4.388, 19.051], [-1.185, 2.493, 19.09], [-4.509, 9.146, 19.089], [-1.806, 7.241, 19.085], [0.849, 5.359, 19.095]]}}], "notes_on_the_results": {"notes": ["in cell 1 the two interfaces together are rich in the semiconductor's anions, as the search could choose among a face's endings and add atoms; a real contact with fewer to draw on could have another barrier", "in its cell the two crystals have mixed, so the interface isn't abrupt: the barrier there is that of the mixed layer found, and not of the contact's own crystal and face, and the interface energy includes the heat of that reaction, as far as this thin cell and short search let it go", "the search could add or remove atoms at the chemical potentials given, as if from a reservoir, and the interface energy includes what that gained; had the two crystals been their only source, with pure elements left over or the alloy's proportions shifted, the same cells would give −0.05 J/m², or less if those elements reacted in turn"]}, "run_times": ["structure search with the learned potential PET-MAD, 3 runs (87 to 130 atoms): 247 to 348 s each on 16 vCPUs (Intel Xeon).", "r²SCAN relaxation in our DFT code (130 atoms): 186 s on 16 vCPUs (Intel Xeon).", "r²SCAN single point in our DFT code (130 atoms): 821 s on 16 vCPUs (AMD EPYC)."]}